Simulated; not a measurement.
{"film": "amorphous In–Ga oxide (In:Ga = 2:1)", "defect": "an oxygen vacancy", "series": "Oxygen vacancies in amorphous In–Ga oxide (In:Ga = 2:1), from site to site", "method": "Plane-wave PAW DFT in our DFT code, at the one k-point (¼, ¼, ¼) and at the film's own fixed lattice. r²SCAN found the structures, with the middle of a smooth cutoff at 330 eV in the searches and then at 540 eV. HSE06, DD-PBE0 and HISS are single points at those structures, at 510 eV. DD-PBE0 has 1/ε∞ = 0.259 of exact exchange, by the film's calculated ε∞, and HISS is a double range-separated hybrid. An even number of electrons was relaxed without spin, and then tested for a lower magnetic state in r²SCAN, but in the hybrids only at saddles with a narrow gap. \"HSE06, relaxed\" is no single point, but has each structure converged again in HSE06. At each charge DFT relaxed starting structures about the site, and for a full shell that stayed there a learned potential proposed more. The lowest form at the site was taken, which needn't be the lowest in the cell. Where hops were searched, it then settled, step by step, into any lower minimum that it reaches with its electrons kept, either over less than 0.2 eV or, if that minimum is no hop away, by a way no higher than its lowest hop. Values are for the settled form unless they say otherwise. A vacancy lies at that O site of the perfect film which is left over when all O are matched to those by the least movement, so it can move while trapped electrons stay on some of the same metals. An ionised one often settles at another site, and its main level then includes that move. Annealing, which wasn't done, would let an ionised one find lower sites and the glass close up further about it, and so raise its levels. A formation energy has the Fermi level at the conduction edge, counts O from ½O₂ and H from ½H₂ at rest, and has Kumagai and Oba's correction for a charge's images. A level (q/q′) is the Fermi level at which those charges tie. Levels are counted from the same method's conduction edge in the perfect cell, with its atoms at rest, so a negative one is in the gap and a positive one in the band. That edge is at Γ, from a 2×2×2 mesh. Electrons that spread over more than a quarter of the atoms are the band's, and give no value. Atoms' shares and charges, lengths and harmonic wavenumbers are r²SCAN's. A free energy adds the ideal gas and three modes for each atom that comes or goes, and no other change in the film's vibrations or edges. To see whether the glass itself had relaxed, each full shell's form was undone, with any missing O put back in the best of up to 25 holes. A form one hop away wasn't, and may include such a gain. It's the end of one of the lowest few hops, and others may end lower. In, Ga and Zn count as bonded to O within 2.65, 2.35 and 2.5 Å, and to H within 2.45, 2.2 and 2.25. A bond to O is broken or made if it passes that by 0.15 Å on both sides. Coordinates are in Å from the O, the vacant site, the H or the middle of two H.", "film's_making": "The film is modelled by 8 cubic, periodic and stoichiometric cells of 180 atoms, with no surface and no hydrogen of their own. A learned potential cooled each from a melt, at 10 K/ps from 1,900 to 700 K, at no pressure. r²SCAN relaxed the cells to zero pressure, though a cube keeps a shear stress of about 1 GPa, and aged them: it put a vacancy (neutral, and +2) or a proton at each O, or a hydride beside each metal atom, relaxed, undid that and relaxed again, and kept any form that was over 0.04 eV lower with no O–O or metal–metal bond. A wider search can still find lower ones. A sputtered or ALD film isn't made so, and its structure may differ.", "known_errors": "At 34 sites r²SCAN's search was repeated with twice the effort and another seed. Of their 60 forms, 49 kept their energy within 0.05 eV. Seven came out lower, by up to 0.4 eV (about 30% of r²SCAN's gap), and four higher, by up to 0.75. Forms in five compositions were relaxed again in cells eight times as large, in r²SCAN at the lower cutoff and with no new search. Some bare vacancies then gave their electrons to the band, and fell by 0.4 to 1.5 eV (30% of r²SCAN's gap or more), so the small cell can hold forms that a film wouldn't. They were all three neutral ones whose filled level lay within 0.3 eV of the conduction edge, three of 13 from there to 0.7, and seven of nine at +1 within 0.6, but none of 13 deeper forms. With electrons kept at the defect, 39 levels moved by 0.05 eV (root mean square; 4% of that gap), and 81 formation energies by 0.06, but 20 others, in which more than five atoms move over 0.5 Å, by 0.18 (15%). At the same structures, 16 r²SCAN levels differed in VASP by 0.04 eV, and 40 formation energies by 0.07 (root mean squares; 3 and 5% of the gap). From each method's conduction edge, 29 levels lay on average 0.57 eV higher in r²SCAN than in the RPA with G₀W₀'s edge, and 0.40 higher in HSE06 (19 and 14% of G₀W₀'s gap). DD-PBE0's and HISS's differed from the RPA's by 2 and 5% of it (root mean squares), though their gaps are 17% wider. Where the ionised vacancy barely stays at its site, how far it settles depends on the search. ", "lab_check": "We found no measured thermodynamic level or formation energy of this defect in an amorphous film, so those and their trends with composition are unchecked. In crystalline ZnO, each method makes the vacancy deep, with no stable +1 charge, as is observed. Its filled level's depth there was 32% (1.0 eV) less than its absorption peak's energy in HSE06, which misses our bar of 0.8 eV, and 9 to 11% less in DD-PBE0 and HISS. With no bar set, 53 neutral vacancies' filled levels in amorphous InGaZnO₄ were compared with the mean optical depths of states in two sorts of transistor, which were put down to vacancies only by comparison with DFT. On average HSE06's were 17 and 31% too shallow, DD-PBE0's 36 and 13% too deep, and HISS's within 15%. HSE06's gap of amorphous InGaZnO₄ is 21% under measured ones, and DD-PBE0's and HISS's are 8 to 9% over.", "cell": {"atoms": "In48 Ga24 O108", "side_Å": 13.19, "film's_density_g/cm³": 6.44}, "site": "cell 3, site 146 (In4), an O that was chosen at random, apart from its cell's others", "that_O_in_the_perfect_film": {"its_metals_(and_how_many_O_each_has)": "In at 2.13 Å (6 O), In at 2.17 Å (6 O), In at 2.19 Å (6 O), In at 2.27 Å (6 O)", "Bader_charge_e": -1.27, "electron's_potential_energy_over_the_mean_at_O_eV": 0.05, "atoms_within_3.5_Å_xyz": "O 0.00 0.00 0.00; In -1.42 1.58 0.13; In -1.17 -1.44 -1.11; In 0.75 -0.42 2.01; In 1.78 -0.29 -1.38; O -1.89 0.47 -1.93; O 2.60 -0.73 0.59; O 1.43 1.59 1.84; O -2.00 -1.93 0.81; O 0.30 -1.09 -2.73; O 2.34 1.72 -1.02; O -2.43 0.57 1.99; O -0.03 -3.16 -0.64; O 0.35 -2.46 2.17; O -0.52 3.26 -1.09"}, "cell's_gap_eV": {"r²SCAN": 1.37, "HSE06": 2.39, "DD-PBE0": 3.17, "HISS": 3.37, "HSE06, relaxed": 2.44}, "calculated_static_permittivity_in_the_correction": 14.8, "charges": [{"charge": "+2", "starting_structures": "28, of which 7 went to another place or bonding", "film's_change": {"furthest_move": "Ga by 1.18 Å", "move_over_0.5_Å": "2 Ga, 2 In and 3 O", "bonds_broken": "2 In–O and 2 Ga–O", "bonds_made": "1 In–O and 4 Ga–O"}, "atoms_within_3.5_Å_xyz": "In -1.13 -1.58 -1.05; O -1.70 0.44 -1.51; In -1.58 1.75 0.22; O 1.16 1.19 1.72; O -1.63 -1.77 1.03; In 2.01 -0.26 -1.70; O 2.61 -0.75 0.25; In 0.77 -0.68 2.52; O 0.28 -1.08 -2.61; O 2.23 1.73 -1.04; O -2.42 0.64 1.95; O 0.10 -3.18 -0.57", "formation_energy_eV": {"r²SCAN": 2.84, "HSE06": 2.99, "DD-PBE0": 3.7, "HISS": 4.23, "HSE06, relaxed": 3.06}, "of_which_the_images'_correction_in_r²SCAN_eV": 0.35, "a_lower_form_one_hop_away": {"hop": "the vacancy moves", "barrier_in_r²SCAN_eV": 0.29, "formation_energy_eV": {"r²SCAN": 1.89, "HSE06": 1.83, "DD-PBE0": 2.51, "HISS": 2.67, "HSE06, relaxed": 1.89}}}, {"charge": "+1", "starting_structures": "4, of which 4 gave electrons to the conduction band", "no_form": "r²SCAN found none here, and the hybrids weren't tried."}, {"charge": "0", "starting_structures": "35, of which 15 gave electrons to the conduction band", "trapped_electrons": {"of_the_highest_filled_level": "In with 4 O has 19% (and gains 0.68 e), In with 5 O has 12% (and gains 0.35 e)", "closest_of_those_metals": "In–In at 2.97 Å, against 3.50 in the perfect film"}, "film's_change": {"furthest_move": "O by 0.84 Å", "move_over_0.5_Å": "1 O and 1 In", "bonds_broken": "3 In–O", "bonds_made": "3 In–O and 1 Ga–O"}, "atoms_within_3.5_Å_xyz": "In 0.17 -0.50 1.55; In -1.45 1.58 0.18; In -1.18 -1.52 -1.14; O 2.47 -0.66 0.43; In 2.01 -0.27 -1.62; O -1.83 0.43 -1.84; O -1.85 -1.82 0.90; O 0.32 -1.06 -2.65; O 1.33 2.31 1.43; O 2.31 1.73 -1.11; O -2.52 0.57 2.00; O -0.07 -3.21 -0.65; O 0.41 -2.50 2.10; O 0.01 0.58 3.35; O -0.51 3.22 -1.09", "trapped_electrons'_Kohn–Sham_level_eV": {"r²SCAN": -0.51, "HSE06": -1.03, "DD-PBE0": -1.73, "HISS": -1.53, "HSE06, relaxed": -1.2}, "formation_energy_eV": {"r²SCAN": 3.71, "HSE06": 3.41, "DD-PBE0": 3.46, "HISS": 3.91, "HSE06, relaxed": 3.41}}], "level_(+2/0)_from_the_conduction_edge_eV": {"r²SCAN": 0.44, "HSE06": 0.21, "DD-PBE0": -0.12, "HISS": -0.16, "HSE06, relaxed": 0.18}, "that_level_with_the_lower_forms_one_hop_away_eV": {"r²SCAN": 0.91, "HSE06": 0.79, "DD-PBE0": 0.47, "HISS": 0.62, "HSE06, relaxed": 0.76}, "stable_charge_at_the_conduction_edge,_before_any_hop": {"r²SCAN": "+2", "HSE06": "+2", "DD-PBE0": "0", "HISS": "0", "HSE06, relaxed": "+2"}, "those_methods_agree_on_it": false, "notes": ["At charge 0, r²SCAN's search found a way under 0.2 eV high on which it gives electrons to the conduction band.", "In DD-PBE0 and HISS, the other charge is the stable one after that hop."], "note_on_the_runs": "A run of rough relaxations has up to four, with the time of all and the steps of the longest.", "run_times": ["rough r²SCAN relaxations of a search, in our DFT code, 7 runs (179 to 180 atoms): 47 to 330 s each on 8 vCPUs (AMD EPYC).", "relaxations with a learned potential, and not DFT, 2 runs (179 atoms): 7 to 8 s each on one shared H100.", "rough r²SCAN relaxations of a search, in our DFT code, 29 runs (179 to 180 atoms): 92 to 3,004 s each on 4 vCPUs (AMD EPYC, Intel Xeon).", "r²SCAN relaxation and single point, in our DFT code, 5 runs (179 to 180 atoms): 194 to 553 s each on 8 vCPUs (AMD EPYC, Intel Xeon).", "single points in HSE06, DD-PBE0, HISS, with the search for lower states, in our DFT code, 2 runs (179 atoms): 42 to 44 s each on one H100.", "HSE06 relaxation and single point, in our DFT code, 2 runs (179 atoms): 25 to 26 s each on one H100.", "the molecule O₂ in each method, in our DFT code (2 atoms): 82 s on one H200.", "r²SCAN force constants by finite differences, in our DFT code (180 atoms): 222 s on 8 vCPUs (AMD EPYC).", "single points in HSE06, DD-PBE0, HISS, with the search for lower states, in our DFT code (180 atoms): 2,782 s on 16 vCPUs (Intel Xeon).", "HSE06 relaxation and single point, in our DFT code (180 atoms): 962 s on 16 vCPUs (Intel Xeon).", "single points in r²SCAN, HSE06, DD-PBE0, HISS, with the search for lower states, in our DFT code (180 atoms): 8,134 s on 32 vCPUs (Intel Xeon).", "single points in HSE06, with the search for lower states, in our DFT code (180 atoms): 44 s on one H100."]}